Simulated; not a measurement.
{"formula": "ScVO4", "space_group": "Cmcm", "property": "point defect", "of": {"defect": "interstitial H"}, "method": {"name": "HSE06 supercell at one k-point, with the atoms held where r²SCAN left them after a search in PBEsol, and corrected for its size", "program": "VASP 6.6.1, with our DFT code for the band gap and the permittivities, and pydefect 0.10.1 for the correction", "known_error": "Hydrogen's levels were 0.09 eV from measured ones on average in eight semiconductors, though in wide gaps it came out deep where a shallow state is also seen."}, "notes": ["Charges from +1 to −1 were calculated, in a supercell of 72 atoms whose images lie 9.5 Å apart. There, at one mean-value k-point, away from Γ, VASP relaxed twelve defect structures with PBEsol, and then, with r²SCAN, the best at each charge that the defect held. A relaxation stops, often at its first step in the second functional, once it is predicted to gain under 4 meV more in the first or 8 meV in the second, and that gain is counted. One that runs out of steps may have up to 50 meV left. The size correction (after Kumagai and Oba) uses a static permittivity of 12.6 to 14.8 by axis.", "Only its likeliest places were calculated, so a lower one may have been missed. Only the nearest neighbours are listed, so longer bonds may be left out.", "In such a compound of V, HSE06's gap may be too wide as well as too narrow, and the levels' depths err with it.", "The remaining notes are on the crystal's structure and ground state.", "In our tests on thirteen oxides of pentavalent V, the gap in r²SCAN was from 13% narrower than the measured one to 30% wider, and more often wider."], "values": {"host_band_gap_eV": 4.63, "stable_charges": [1, 0], "transition_levels": [{"charges": "+1/0", "above_valence_band_eV": 3.08, "below_conduction_band_eV": 1.54}]}, "structure": {"cell": {"a": 5.682, "b": 8.43, "c": 6.518}, "sites": [["Sc", "4a", 0, 0, 0], ["V", "4c", 0, 0.3599, 0.25], ["O", "8f", 0, 0.2449, 0.0433], ["O", "8g", 0.24, 0.9752, 0.25]], "relaxed_in": "r²SCAN", "starting_structure": "a calculated one from the Open Quantum Materials Database"}, "ground_state": {"method": "r²SCAN", "program": "our DFT code", "energy_above_hull_meV_per_atom": 13, "magnetic_order": "none"}, "notes_on_the_results": {"notes": ["VASP then ran HSE06 on two of the defect's structures and on the perfect cell, with the atoms held. Those are the states that were stable in r²SCAN or might become so, and the hybrid hasn't tested any other charge. The valence-band top is the perfect cell's highest level, moved by r²SCAN's step from its k-point to the true top, and the gap of 4.6 eV is HSE06's by our DFT code.", "As the Fermi level rises through the gap, the defect's charge goes from +1 to 0. (+1/0) lies 3.08 eV above the valence-band top and 1.54 eV below the conduction-band bottom. No negative state was found to be stable in the gap.", "Counting from the valence-band top, the study from r²SCAN's energies, in the same gap, has (+1/0) at 3.45 eV.", "At a charge of +1, it has 2 O at 1.13 to 1.30 Å. At a charge of 0, with one unpaired electron and 90% of the atoms' spin on one V, it has 1 O at 1.00 Å.", "The remaining notes are on the crystal's structure and ground state.", "The crystal lies 13 meV per atom above another structure of this formula, a measured one (COD 4501809) in space group I4_1/amd."]}, "run_times": {"this_property": ["Our DFT code, r²SCAN single point (12 atoms, 60 k-points): 7 s on 4 vCPUs (AMD EPYC).", "Our DFT code, HSE06 single point with band energies (12 atoms, 45 k-points, bands at 5 k-points): 53 s on 16 vCPUs (AMD EPYC).", "Our DFT code, r²SCAN single point with band energies (12 atoms, 180 k-points, bands at 4 k-points): 8 s on 4 vCPUs (AMD EPYC).", "Our DFT code, r²SCAN DFPT Γ-point phonons, permittivity and Born charges with their ground state (12 atoms, 60 k-points, further k-points of its own for the field's response): 19 s on 16 vCPUs (AMD EPYC).", "pydefect, finite-size charge corrections, 13 runs: 2 to 4 s each on 4 vCPUs, summing to 37 s.", "Its runs, timed or not, include those on the perfect crystal, and the semilocal search for the defect's structures."]}}